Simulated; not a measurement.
{"formula": "Ti2Pd2AlSb", "space_group": "I-42d", "property": "point defect", "of": {"defect": "C on Sb's site"}, "method": {"name": "r²SCAN supercell at one k-point, searched from several starting structures in PBEsol, corrected for its size, and set against HSE06's band edges", "program": "VASP 6.6.1, with our DFT code for the band edges and the permittivity, and pydefect 0.10.1 for the correction", "known_error": "Twenty-four acceptors' levels were 0.26 eV from measured ones on average, and mostly too deep; formation energies were 0.5 eV off for Schottky and Frenkel pairs, nearly all in halides, and a like calculation of neutral oxygen vacancies was 0.8 eV off."}, "notes": ["Charges from +1 to −1 were calculated, in a supercell of 60 atoms whose images lie 11.4 Å apart. There, at one mean-value k-point, away from Γ, VASP relaxed nine defect structures with PBEsol, and then, with r²SCAN, the best at each charge that the defect held. A relaxation stops, often at its first step in the second functional, once it is predicted to gain under 4 meV more in the first or 8 meV in the second, and that gain is counted. One that runs out of steps may have up to 50 meV left. The size correction (after Kumagai and Oba) uses a static permittivity of 27 to 28 by axis.", "This method has missed carriers that trap themselves on low-spin Co in its oxides, so it may miss one on Pd here, and a level near a band edge may in truth be deeper.", "The remaining notes are on the crystal's structure and ground state.", "In an intermetallic compound, boride, carbide or silicide of a transition metal, the gap in r²SCAN can be too wide as well as too narrow."], "caution": "Some of these results are doubtful; see the notes after them.", "values": {"host_band_gap_eV": 0.86, "stable_charges": null, "transition_levels": [{"charges": "0/-1", "above_valence_band_eV": null, "below_conduction_band_eV": null}], "formation_energy_with_fermi_level_at_valence_band_top_eV": {"0": null, "-1": 6.76}, "formation_energy_with_fermi_level_in_mid_gap_eV": 6.33, "growth_for_these_energies": {"favours_the_defect": "most", "chemical_potentials_from_elements_at_0_K_eV": {"C": -1.71, "Sb": -0.69}, "in_equilibrium_with": ["the phases into which the crystal would decompose, in its place", "solid PdAl from the Materials Project", "solid Pd₂TiAl from the Materials Project", "solid Ti₁₀PdSb₅ (structure by analogy)", "solid Ti₃Pd₄Sb₄ from OQMD", "solid Ti₁₀CSb₆ (structure by analogy)"]}, "unpaired_electrons": {"0": 1, "-1": 0}}, "structure": {"cell": {"a": 6.075, "c": 12.145}, "sites": [["Ti", "8c", 0, 0, 0.2448], ["Pd", "8d", 0.2383, 0.25, 0.125], ["Al", "4a", 0, 0, 0], ["Sb", "4b", 0, 0, 0.5]], "relaxed_in": "r²SCAN", "starting_structure": "a calculated one from the Open Quantum Materials Database"}, "ground_state": {"method": "r²SCAN", "program": "our DFT code", "energy_above_hull_meV_per_atom": 59, "magnetic_order": "none"}, "notes_on_the_results": {"notes": ["Aligned by the mean electrostatic potential, HSE06's valence-band top lies 0.18 eV below r²SCAN's, and its conduction-band bottom level with r²SCAN's, whose gap is 0.68 eV with the supercell's settings. These values leave out spin–orbit coupling, which narrows the ground state's gap by 0.03 eV. Unless it is said below, a deep level stays put while those edges move, so its depth changes by that edge's shift.", "At a charge of −1, it has 4 Pd at 2.48 to 2.52 Å and 6 Ti at 2.87 to 3.02 Å, where Sb had 4 Pd at 2.67 Å and 6 Ti at 3.04 to 3.10 Å. At a charge of +1, it has 3 Pd at 2.26 to 2.39 Å and 3 Ti at 2.41 to 2.59 Å, where Sb had 4 Pd at 2.67 Å and 6 Ti at 3.04 to 3.10 Å (of which 3 Ti are now 3.63 to 3.71 Å away and 1 Pd is now 3.53 Å away), and lies 0.9 Å off the site.", "These energies put the crystal 59 meV per atom above its competing phases of other formulas, so it is taken as level with them, which narrows the chemical potentials' range or fixes them.", "The charge 0 misses being stable by 0.12 eV. But its hole is taken to move with the valence-band top from r²SCAN to HSE06, which adds 0.18 eV, while those at +1 aren't, in much the same structure. So it may be stable, and its energy and levels aren't settled. Whether a charge more positive than 0 is stable isn't known, since that turns on an energy that this method can't give.", "These numbers aren't settled, and are only for information. The charges that came out stable are +1 and −1. With the Fermi level at the valence-band top, the formation energy came out at 6.26 eV at a charge of +1 and 6.63 eV at 0. Counted from the valence-band top, the runs put the level (+1/−1) at 0.25 eV.", "No growth is in equilibrium with so unstable a crystal. Its own atoms' chemical potentials are on average 0.06 eV higher than those that are used, and one element's may be many times that, which would shift the formation energies, but not the levels.", "Its structure at a charge of 0 isn't described here, and may differ by bonds that are broken or made. Only the nearest neighbours are listed, so longer bonds may be left out."]}, "run_times": {"this_property": ["Our DFT code, r²SCAN single point (12 atoms, 75 k-points): 6 s on 4 vCPUs (AMD EPYC).", "Our DFT code, HSE06 single point with band energies (12 atoms, 75 k-points, bands at 2 k-points): 3.9 min on 16 vCPUs (Intel Xeon).", "Our DFT code, r²SCAN single point with band energies (12 atoms, 75 k-points, bands at 4 k-points): 15 s on 4 vCPUs (Intel Xeon).", "Our DFT code, r²SCAN DFPT Γ-point phonons, permittivity and Born charges with their ground state (12 atoms, 200 k-points, further k-points of its own for the field's response): 2.5 min on 16 vCPUs (Intel Xeon).", "pydefect, finite-size charge corrections, 8 runs: 2 to 3 s each on 4 vCPUs (AMD EPYC), summing to 18 s.", "Its runs, timed or not, include those on the perfect crystal, and any on an element, but not those behind its hull of competing phases."]}}